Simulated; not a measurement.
{"formula": "MgMnRuGa", "space_group": "F-43m", "property": "plasma frequency and Fermi velocity", "method": {"name": "r²SCAN", "program": "The DFT code and BoltzTraP2 26.3.1", "known_error": "In our tests on 28 metals, its plasma frequencies missed the measured ones by 13% in the median and were mostly too high, most of all in the magnets Fe and FeSn, at 1.7 and 2.6 times the measured."}, "notes": ["BoltzTraP2 interpolated the bands from 208 irreducible k-points. The sums over the Fermi surface are at 300 K, without spin–orbit coupling, averaged over magnetic domains. The plasma frequency is Drude's, unscreened. All electrons are taken to have one mean free path λ, which isn't calculated. Correlations that make electrons heavier are left out.", "These are the figures of the magnetic order that is given, and can change much with that order.", "The remaining notes are on the crystal's structure and ground state.", "r²SCAN can give a metal moments that are too large, or that the real one lacks, and can choose the wrong order."], "caution": "The crystal's structure or ground state is in some doubt; see the notes after the results.", "values": {"plasma_frequency_eV": 4.34, "rms_fermi_velocity_1e5_m_per_s": 6.09, "resistivity_times_mean_free_path_1e-16_ohm_m2": 16.2}, "structure": {"cell": {"a": 6.138}, "sites": [["Mg", "4a", 0, 0, 0], ["Mn", "4c", 0.25, 0.25, 0.25], ["Ru", "4d", 0.75, 0.75, 0.75], ["Ga", "4b", 0.5, 0.5, 0.5]], "relaxed_in": "r²SCAN", "starting_structure": "a calculated one from the Open Quantum Materials Database"}, "ground_state": {"method": "r²SCAN", "program": "dft", "energy_above_hull_meV_per_atom": 40, "magnetic_order": "antiferromagnetic"}, "notes_on_the_results": {"notes": ["On their own k-mesh, these sums have 0.28 states per eV and atom at the Fermi level.", "The remaining notes are on the crystal's structure and ground state.", "In its magnetic order, a distortion strains the crystal by up to 0.6%, which is averaged out in the structure that is given."]}, "run_times": {"this_property": ["r²SCAN single point with band energies, 3 runs (8 atoms, 864 k-points, spin-polarised): from 10 s (bands at 88 k-points) to 21 s (bands at 320 k-points) on 16 vCPUs (AMD EPYC), summing to 45 s.", "BoltzTraP2, band interpolation and Boltzmann transport, 2 runs (8 atoms, 8 bands): 5 s (88 irreducible k-points) and 6 s (208 irreducible k-points) on 4 vCPUs (AMD EPYC).", "Together these used 13 vCPU-minutes."]}}